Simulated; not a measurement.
{"formula": "Ga4Se3", "space_group": "Pnnm", "property": "relaxed structure and formation energy", "method": {"name": "r²SCAN", "program": "dft", "known_error": "On compounds other than oxides and halides in our tests, it missed measured formation enthalpies by 0.06 eV per atom and volumes by 1.6% on average. Its competing phases and elements may have used one too. Put on one zero, their energies agreed within 0.13 meV per atom in nine of ten, but about one magnetic run in fifty ended in another state."}, "notes": ["A learned potential took the relaxation's first steps, and DFT finished it. No distortion of lower symmetry was looked for, except any that an order of spins or orbitals brings, so the crystal may be unstable against one.", "The hull is built from a list of measured and predicted phases of these elements, in the same method. Most of those were relaxed by a learned potential and then loosely by DFT, which in a few left the potential's cell as it was.", "A label such as Ga1 counts that element's sites, in the structure's order.", "The formation energy is relative to α-Ga and trigonal Se.", "Our list of phases has no other structure of this formula, so none was compared."], "values": {"formation_energy_eV_per_atom": -0.484, "energy_above_hull_meV_per_atom": 110, "cohesive_energy_eV_per_atom": 3.19, "band_gap_eV": 0.95, "gap_is_direct": true, "least_direct_gap_eV": 0.95, "density_g_per_cm3": 5.24, "volume_Å3_per_atom": 23.35, "magnetic_order": "none", "dimensions_of_bonding": 3, "is_polar": false, "nearest_neighbours_Å": {"Ga–Ga": 2.44, "Ga–Se": 2.46}, "neighbours": {"Ga1": "2 Ga at 2.44 and 2.49 Å and 2 Se at 2.60 Å [2 more Se at 3.70 Å]", "Ga2": "5 Se (1 at 2.71, 2 at 3.04 and 2 at 3.26 Å) and 1 Ga at 3.28 Å [2 more Se at 3.58 Å]", "Ga3 and Ga4": "1 Ga at 2.44 to 2.49 Å and 3 Se at 2.46 to 2.52 Å [GaSe₃, with angles of 100, 101, 102 and 104°]", "Se1": "3 Ga (2 at 2.46 and 1 at 2.71 Å)", "Se2": "5 Ga (2 at 2.49, 1 at 2.52 and 2 at 3.26 Å)", "Se3": "5 Ga (1 at 2.48, 2 at 2.60 and 2 at 3.04 Å)"}, "lowest_mixture_of_other_formulas": [{"formula": "GaSe", "space_group": "P6_3/mmc", "share_of_atoms": 0.857, "formation_energy_eV_per_atom": -0.693, "structure_is_from": "the Materials Project"}, {"formula": "Ga", "share_of_atoms": 0.143}], "energy_above_that_mixture_meV_per_atom": 110}, "structure": {"cell": {"a": 11.469, "b": 14.888, "c": 3.829}, "sites": [["Ga", "4g", 0.0429, 0.1982, 0], ["Ga", "4g", 0.1144, 0.4342, 0], ["Ga", "4g", 0.149, 0.056, 0], ["Ga", "4g", 0.1441, 0.7175, 0], ["Se", "4g", 0.3491, 0.4528, 0], ["Se", "4g", 0.3573, 0.1103, 0], ["Se", "4g", 0.3455, 0.7787, 0]], "relaxed_in": "r²SCAN", "before_relaxation": {"source": "a guess, made by putting other elements into another crystal's structure, and relaxing or resizing it with learned potentials", "space_group": "Pnnm", "cell": {"a": 11.493, "b": 14.648, "c": 3.834}, "sites": [["Ga", "4g", 0.0348, 0.1936, 0], ["Ga", "4g", 0.1137, 0.4337, 0], ["Ga", "4g", 0.1471, 0.052, 0], ["Ga", "4g", 0.1509, 0.7185, 0], ["Se", "4g", 0.3514, 0.4471, 0], ["Se", "4g", 0.3532, 0.1091, 0], ["Se", "4g", 0.3541, 0.7767, 0]]}}, "notes_on_the_results": {"notes": ["Through its 2 to 5 Se, each Ga shares edges with 1 to 6 Ga, and corners with 4 to 10 Ga (Ga–Se–Ga 95 to 165°).", "No moments survive from a start with parallel spins.", "The band gap is direct, at Γ.", "At its size, the gap in r²SCAN is typically 20 to 40% too narrow, by our tests, and can be under half the real one."]}, "run_times": {"relaxation_and_ground_state": ["The learned potential PET-MAD, first guess at the structure, which DFT may not use (28 atoms): 11 s on 4 vCPUs (Intel Xeon).", "r²SCAN single point (28 atoms, 12 k-points, spin-polarised): 49 s on 4 vCPUs (AMD EPYC).", "r²SCAN relaxation, 2 runs (28 atoms): 25 s (72 k-points, 2 steps) and 51 s (32 k-points, 8 steps) on 16 vCPUs (AMD EPYC).", "r²SCAN single point with band energies, 3 runs (28 atoms, 48 k-points): from 15 s (bands at 8 k-points) to 24 s (bands at 64 k-points) on 16 vCPUs (AMD EPYC), summing to 60 s.", "Together these used 40 vCPU-minutes."]}}